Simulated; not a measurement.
{"step": "RuCl4* + H* → RuCl3* + HCl*", "face": "RuAl(100)", "about": "Part of a network of reactions for the thermal atomic layer deposition of RuAl on itself. The slab was cut from the crystal at rev-vdW-DF2's lattice (a = 2.993 Å), and is 8.8 Å thick, with its lowest 57% of atoms held and Al outermost. In rev-vdW-DF2 it had the lowest surface energy of 8 endings of 5 low-index faces that aren't polar, each in its smallest cell, at chemical potentials midway between those of the film's equilibria with its two neighbouring solids. In rev-vdW-DF2's tests of this slab with Cl, CO and an adatom, a finer k-mesh than the energies' moved an energy of adsorption by up to 0.02 eV (0.9%), a wider cell (where the site was the same) by 0.02 eV (0.9%), and more held layers by 0.02 eV (1.2%), where the percentages are of those energies' mean size.", "method": "Plane-wave PAW DFT in our DFT code. rev-vdW-DF2 made the structures and vibrations, from starts that learned potentials proposed, and r²SCAN+rVV10, optB88-vdW and RPBE are single points on those structures. optB88-vdW is close kin to rev-vdW-DF2, so their agreement shows little, and RPBE has no dispersion, so it binds large fragments too weakly. A star marks what is adsorbed. Each fragment is alone in its cell on a clean face, where a film that grows is crowded and rough. Energies are electronic, with no zero-point energy unless they say so. The slab is Al48Ru36, with its lowest 48 atoms held, in a cell of 1.07 nm² by 25 Å, with a dipole correction. Its k-mesh is 2×2 shifted for structures and 3×3 for energies, which are extrapolated from a Gaussian smearing of 0.2 eV. Each energy had a search for lower electronic states. rev-vdW-DF2's also tested for a magnet, and the other methods have spin only where it found one. Wavenumbers are with the slab held still, so by the reduced mass the stretch of a bond to one of its atoms is too low, by up to about half where that atom is much the lighter. Reactants and products are each at their lowest found, and apart, from runs that aren't among those timed here. For a metal complex that any cycle doses, a whole silane, H2, O2, O3 and N2O, that is only among the forms in which it lands from the gas. Atoms count as bonded within 1.22 times the sum of their covalent radii plus 0.1 Å, and hollows of different stacking aren't told apart.", "search": "The learned potential PET-MAD began 36 scans and 80 guesses with the bonds half made, and refined the lowest. DFT tried 1 of the lowest paths, and a lower one may exist. Moves between sites and conformers are taken to be faster than the step. One calculator jumped between all these structures, which is the likely cause of any warning on its trajectory's energy.", "known_errors": ["Against 15 barriers of small molecules on Ru, Rh, Ir and NiAl, derived from measurements (three are those of functionals that match molecular beams, one of them RPBE), the mean absolute error was 0.41 eV (46% of the mean size) in rev-vdW-DF2, 0.50 (55%) in r²SCAN+rVV10, 0.35 (39%) in optB88-vdW and 0.16 (18%) in RPBE. On average rev-vdW-DF2 put the 7 from the gas 0.56 eV (77%) too low, the 5 splittings on the surface 0.29 eV (31%) too low and the 3 recombinations 0.28 eV (22%) too high. In rev-vdW-DF2, 29 differences between them of over 0.2 eV (0.87 on average) were 58% off, and 86% had the right sign. So rev-vdW-DF2 missed our pass mark (0.2 eV and 25%, with differences under 50% off and 85% right in sign). RPBE met it. Trends between faces are barely tested. No measured case had a halogen, a precursor or a large ligand, or was on Mo or a silicide.", "In all 26 whole reactions that were checked against tabulated enthalpies (of metal halides, carbonyls and RuO₄), all four methods put the way from the gaseous precursor to the film too far uphill, by a mean 1.6 to 1.9 eV a molecule (47% to 57% of the mean size). Their spread doesn't show this error, and how it's shared among the steps is unknown.", "A random 162 steps were searched again on PET-MAD alone, about three times as hard and from another seed. In rev-vdW-DF2 its top was over 0.1 eV lower (about 14% of a typical barrier) in 24, and that much higher in 11. Only 10 of the lower ones were converged saddles that lead to the products, and those were at most 0.5 eV lower.", "As a test of the program alone, VASP made r²SCAN+rVV10 single points on the same structures for 1099 steps of smaller fragments without spin. Its barriers differed from our DFT code's by a mean 0.004 eV (0.6% of their mean size), and by at most 0.03."], "outcome": "On the lowest proposed path DFT couldn't converge this step's saddle, so the barrier is only an estimate, which may be too high or too low. The top is no stationary point: DFT relaxed it with its reacting coordinates held where PET-MAD's path was highest, and with springs on any other bond within the adsorbate that was about to part. Its distances from the slab were held too, as a first relaxation slid away from that point or was otherwise unsound. ", "reaction_energy_eV": {"rev-vdW-DF2": 1.61, "r²SCAN+rVV10": 1.75, "optB88-vdW": 1.69, "RPBE": 1.34, "range": "0.41 eV, 26% of their mean size (0.14 eV without RPBE)", "signs": "agree"}, "in_rev-vdW-DF2": {"apart": {"RuCl4*": "Ru to 4 Al; Cl to 1 Al (×4)", "H*": "H to 1 Al", "RuCl3*": "Ru to 4 Al and 1 Ru; Cl to 1 Al (×3)", "HCl*": "no bond to the slab"}, "at_the_top": {"bonds_to_the_slab_Å": {"Ru1–Al(s)": [2.33], "Cl2–Al(s)": [2.33], "Cl3–Al(s)": [2.29], "Cl4–Al(s)": [2.67], "Cl5–Al(s)": [2.33]}, "own_bonds_Å": {"Ru1–Cl2": 2.41, "Ru1–Cl3": 2.33, "Ru1–Cl5": 2.41, "Cl4–H6": 1.32}, "bader_charge_e": -2.44, "bader_charges_e": {"Ru1": -0.06, "Cl2": -0.75, "Cl3": -0.7, "Cl4": -0.43, "Cl5": -0.74, "H6": 0.23}, "work_function_eV": {"clean": 3.36, "with_it": 4.35}, "largest_move_of_a_slab_atom_Å": 0.19, "wavenumbers_cm-1": "233i 144i 31 37 54 83 88 89 107 162 186 209 224 227 232 244 287 2202", "structure_Å": "Ru1 0.00 0.00 2.34; Cl2 1.17 2.10 2.43; Cl3 1.94 -1.29 2.42; Cl4 -3.70 1.90 2.58; Cl5 -1.49 -1.88 2.42; H6 -4.61 1.63 1.66; Al(s) -0.36 0.22 0.05; Al(s) 1.26 2.65 0.17; Al(s) 2.05 -1.38 0.14; Al(s) -2.81 1.88 0.06; Al(s) -1.98 -2.20 0.17"}}, "doubts": ["Some of these results are doubtful; see the notes after them."], "notes_on_the_results": {"doubts": ["RuCl3* is 0.34 eV higher in rev-vdW-DF2 in the lowest pose found with no bond past the usual limit."]}, "run_times": ["a search for a fragment's poses with the learned potential PET-MAD (89 atoms): 289 s on 16 vCPUs (AMD EPYC).", "a search for a step's saddles with the learned potential PET-MAD (90 atoms): 2,848 s on 16 vCPUs (AMD EPYC).", "rev-vdW-DF2 search for a saddle and its ends in our DFT code, with the learned potential PET-MAD choosing the steps (90 atoms): 446 s on 16 vCPUs (AMD EPYC).", "rev-vdW-DF2 relaxation of a slab in our DFT code (84 atoms): 28 s on 16 vCPUs (AMD EPYC).", "rev-vdW-DF2 single point on a slab in our DFT code, with a search for lower electronic states, 3 runs (84 to 90 atoms): 19 to 433 s each on 16 vCPUs (AMD EPYC).", "r²SCAN+rVV10 single point on a slab in our DFT code, with a search for lower electronic states, 2 runs (84 to 90 atoms): 89 to 130 s each on 16 vCPUs (AMD EPYC).", "optB88-vdW single point on a slab in our DFT code, with a search for lower electronic states, 2 runs (84 to 90 atoms): 42 to 56 s each on 16 vCPUs (AMD EPYC).", "RPBE single point on a slab in our DFT code, with a search for lower electronic states, 2 runs (84 to 90 atoms): 21 to 37 s each on 16 vCPUs (AMD EPYC).", "rev-vdW-DF2 relaxation of a held top in our DFT code, with the learned potential PET-MAD choosing the steps (90 atoms): 70 s on 16 vCPUs (AMD EPYC).", "rev-vdW-DF2 force constants of an adsorbate by finite differences in our DFT code (90 atoms): 550 s on 16 vCPUs (AMD EPYC)."]}